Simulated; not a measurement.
{"formula": "LaPdIn4", "space_group": "Cmcm", "property": "vacancy", "of": {"defect": "La vacancy", "charge": 0}, "method": {"name": "r²SCAN supercell, relaxed in a fixed cell", "program": "dft", "known_error": "In 25 pure metals the vacancy's energy was 0.3 eV from the measured one on average and up to 1.1 eV off; no alloy or metallic compound was checked, and of magnetic compounds only two oxides, whose O vacancies were 0.3 and 0.9 eV too high."}, "notes": ["It is in a supercell of 48 atoms that repeats every 11.0 Å.", "In the compound the chemical potential of La is at most its element's, and wherever it is lower, the vacancy costs less by as much."], "values": {"formation_energy_with_its_atom_put_in_its_element_eV": 2.96, "the_same_with_no_atom_moved_eV": 3.29, "element_as": "double hcp La (space group P6_3/mmc)", "change_of_net_moment_muB": 0.0}, "structure": {"cell": {"a": 4.593, "b": 17.072, "c": 7.385}, "sites": [["La", "4c", 0, 0.3809, 0.25], ["Pd", "4c", 0, 0.725, 0.25], ["In", "4a", 0, 0, 0], ["In", "4c", 0, 0.5699, 0.25], ["In", "8f", 0, 0.1844, 0.05]], "relaxed_in": "r²SCAN", "starting_structure": "a calculated one from the Open Quantum Materials Database"}, "ground_state": {"method": "r²SCAN", "program": "dft", "energy_above_hull_meV_per_atom": 0, "magnetic_order": "none"}, "notes_on_the_results": {"notes": ["Relaxing moves the nearest atoms: 13 In by 0.05 to 0.17 Å inwards; 2 Pd by 0.09 Å outwards.", "A learned potential (PET-OMat) gave DFT its first guess, and found no other low minimum by pushing the atoms around this vacancy."]}, "run_times": {"this_property": ["The learned potential PET-OMat, relaxations of a supercell with a vacancy (47 atoms, 1 defect position): 24 s on 16 vCPUs (AMD EPYC).", "r²SCAN relaxation in a fixed cell, 2 runs (18 k-points, 4 steps): 42 s (48 atoms) and 46 s (47 atoms) on 16 vCPUs (AMD EPYC).", "r²SCAN single point, 5 runs: from 26 s (47 atoms, 18 k-points) to 2.7 min (47 atoms, 140 k-points) on 16 vCPUs, summing to 7.2 min.", "r²SCAN single point (12 atoms, 72 k-points): 17 s on 4 vCPUs (AMD EPYC).", "Together these used 2.4 vCPU-hours.", "Its runs, timed or not, include those on the perfect crystal, but not any shared ones behind its element's energy."]}}